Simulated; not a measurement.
{"formula": "BaZrO3", "space_group": "Imma", "property": "lattice thermal conductivity", "of": {"temperature_K": 600}, "method": {"name": "the phonons' Boltzmann equation by relaxation times, with three-phonon and isotope scattering, and wave-like tunnelling between branches, on forces from r²SCAN", "program": "The DFT code and phono3py 4.13, with our own scripts for the force constants", "known_error": "In our tests near 300 K, some in PBEsol, crystals that were too anharmonic for this method or had imaginary modes came out at 0.3 to 4 times the measured value."}, "notes": ["An element's sites are numbered in the order in which the structure lists them.", "The remaining notes are on the crystal's structure and ground state.", "The gap in r²SCAN is typically 20 to 30% too narrow, by our tests."], "caution": "Some of these results are doubtful; see the notes after them.", "values": {"conductivity_W_per_m_K": null}, "structure": {"cell": {"a": 5.946, "b": 8.408, "c": 5.947}, "sites": [["Ba", "4e", 0, 0.25, 0.5], ["Zr", "4a", 0, 0, 0], ["O", "4e", 0, 0.25, 0.0098], ["O", "8g", 0.25, 0.5049, 0.25]], "relaxed_in": "r²SCAN", "starting_structure": "a calculated one from the Open Quantum Materials Database"}, "measured": ["The measured thermal conductivity of the lattice is 7.5 W/(m K), at 300 K, by the flash method, on a single crystal, for the crystal whose published structure has space group Pm-3m (Tachibana et al., Applied Physics Express, 2024).", "Defects scatter too, so a real sample's value tends to lie below a perfect crystal's."], "ground_state": {"method": "r²SCAN", "program": "dft", "energy_above_hull_meV_per_atom": 0, "magnetic_order": "none"}, "notes_on_the_results": {"notes": ["The conductivity isn't settled, since the fitted force constants give imaginary phonons, among them one of 18i cm⁻¹ at Γ, with 100% of its kinetic energy on O (100% on O2), so the crystal may be unstable at 0 K in this method, though the error from the fit or the k-points can be as large in a soft mode.", "With the imaginary modes simply left out, phono3py gives 2.8 W/(m K) at 600 K, as a mean over directions, with principal values from 2.7 to 2.8. That is by relaxation times and tunnelling, and without four-phonon scattering. It may be far off, and counts as no value. In our test in DFT, five real crystals with modes of up to 110i cm⁻¹ came out at 0.3 to 1.9 times their measured conductivities.", "In its harmonic spectrum, by frozen waves, a mode at Γ or on the zone's boundary is too soft, beside the calculation's noise, to be sure of its frequency or that it's real.", "The remaining notes are on the crystal's structure and ground state.", "The crystal's relaxation began in space group Pnma with 20 atoms in the primitive cell, and ended within 0.03 Å of the higher symmetry of space group Imma."]}, "run_times": {"this_property": ["Drawing of randomly displaced supercells: 2 s on 4 vCPUs (AMD EPYC).", "r²SCAN single point, 106 runs: from 7 s (30 atoms, 4 k-points) to 20 s (40 atoms, 2×2×2 k-mesh) on 4 vCPUs (AMD EPYC), summing to 24 min.", "r²SCAN single point, 26 runs (50 atoms): from 7 s to 11 s (both of those: 2×2×2 k-mesh) on 16 vCPUs (AMD EPYC), summing to 3.5 min.", "r²SCAN DFPT permittivity and Born charges with their ground state (10 atoms, 4×4×4 k-mesh, further k-points of its own for the field's response): 9 s on 16 vCPUs (AMD EPYC).", "phono3py, harmonic phonons, after a fit of force constants to given forces (10 atoms, 810 q-points): 36 s on 16 vCPUs (AMD EPYC).", "phono3py, phonon Boltzmann transport by relaxation times with three-phonon scattering, after a fit of force constants to given forces (10 atoms, 810 q-points): 2.0 min on 16 vCPUs (AMD EPYC).", "Together these used 3.3 vCPU-hours."]}}